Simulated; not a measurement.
{"formula": "Pd5Pt2Cu4", "space_group": "C2/m", "property": "relaxed structure and formation energy", "method": {"name": "r²SCAN", "program": "dft", "known_error": "On alloys and other crystals with few anions or none in our tests, it missed measured formation enthalpies by 0.05 eV per atom and volumes by 1.5% on average. Its competing phases and elements may have used any of our builds. Put on one zero, their energies agreed within 0.13 meV per atom in nine of ten, but about one magnetic run in fifty ended in another state."}, "notes": ["A learned potential took the relaxation's first steps, and DFT finished it. No distortion of lower symmetry was looked for, except any that an order of spins or orbitals brings, so the crystal may be unstable against one.", "The values with spin–orbit coupling rest on a further run, with no atom moved. All the others leave it out.", "The hull is built from a list of measured and predicted phases of these elements, in the same method. Most of those were relaxed by a learned potential and then loosely by DFT, which in a few left the potential's cell as it was.", "In our tests the cohesive energies of 22 transition metals missed by 0.4 eV per atom on average, and a compound carries its elements' errors in proportion.", "The states at the Fermi level are averaged over about 0.1 eV.", "A label such as Pd1 counts that element's sites, in the structure's order.", "The formation energy is relative to fcc Pd (ferromagnetic in r²SCAN, unlike the real metal; the moments lower that metal by about 10 meV per Pd atom), fcc Pt and fcc Cu.", "Our list of phases has no other structure of this formula, so none was compared."], "structure": {"cell": {"a": 8.55, "b": 3.85, "c": 9.556, "beta": 104.3}, "sites": [["Pd", "2a", 0, 0, 0], ["Pd", "4i", 0.2751, 0, 0.9061], ["Pd", "4i", 0.3604, 0, 0.5509], ["Pt", "4i", 0.0835, 0, 0.6425], ["Cu", "4i", 0.1879, 0, 0.2707], ["Cu", "4i", 0.4533, 0, 0.1804]], "relaxed_in": "r²SCAN", "before_relaxation": {"source": "a calculated one from the Alexandria database", "space_group": "C2/m", "cell": {"a": 8.656, "b": 3.892, "c": 9.661, "beta": 104.3}, "sites": [["Pd", "2a", 0, 0, 0], ["Pd", "4i", 0.2753, 0, 0.9061], ["Pd", "4i", 0.3612, 0, 0.5505], ["Pt", "4i", 0.0848, 0, 0.6421], ["Cu", "4i", 0.1867, 0, 0.2712], ["Cu", "4i", 0.4526, 0, 0.1807]]}}, "values": {"formation_energy_eV_per_atom": -0.087, "energy_above_hull_meV_per_atom": 30, "cohesive_energy_eV_per_atom": 4.4, "band_gap_eV": 0.0, "states_at_fermi_level_per_eV_per_atom": 0.93, "unenhanced_sommerfeld_coefficient_mJ_per_K2_per_mol_of_atoms": 2.2, "density_g_per_cm3": 12.82, "volume_Å3_per_atom": 13.85, "magnetic_order": "none", "formation_energy_with_spin_orbit_eV_per_atom": -0.086, "band_gap_with_spin_orbit_eV": 0.0, "states_at_fermi_level_with_spin_orbit_per_eV_per_atom": 0.97, "dimensions_of_bonding": 3, "is_polar": false, "nearest_neighbours_Å": {"Cu–Cu": 2.62, "Pd–Cu": 2.63, "Pt–Cu": 2.63}, "neighbours": {"Pd1": "6 Cu (4 at 2.68 and 2 at 2.69 Å) and 6 Pd (4 at 2.71 and 2 at 2.72 Å) [cuboctahedron]", "Pd2": "6 Cu at 2.63 to 2.72 Å, 1 Pt at 2.64 Å and 5 Pd (2 at 2.71, 1 at 2.72 and 2 at 2.74 Å) [cuboctahedron]", "Pd3": "4 Cu (3 at 2.67 and 1 at 2.72 Å), 5 Pt (2 at 2.70, 1 at 2.72 and 2 at 2.79 Å) and 3 Pd (2 at 2.70 and 1 at 2.79 Å) [cuboctahedron]", "Pt": "5 Cu (2 at 2.63, 1 at 2.65 and 2 at 2.72 Å), 6 Pd at 2.64 to 2.79 Å and 1 Pt at 2.75 Å [cuboctahedron]", "Cu1": "3 Cu (1 at 2.62 and 2 at 2.76 Å), 6 Pd at 2.63 to 2.72 Å and 3 Pt (1 at 2.65 and 2 at 2.72 Å) [cuboctahedron]", "Cu2": "3 Cu (1 at 2.62 and 2 at 2.76 Å), 2 Pt at 2.63 Å and 7 Pd at 2.65 to 2.72 Å [cuboctahedron]"}, "lowest_mixture_of_other_formulas": [{"formula": "Pd2PtCu", "space_group": "Cmmm", "share_of_atoms": 0.545, "formation_energy_eV_per_atom": -0.102, "structure_is_from": "Alexandria"}, {"formula": "PdCu", "space_group": "Pm-3m", "share_of_atoms": 0.364, "formation_energy_eV_per_atom": -0.124, "structure_is_from": "the Materials Project"}, {"formula": "PtCu", "space_group": "R-3m", "share_of_atoms": 0.091, "formation_energy_eV_per_atom": -0.184, "structure_is_from": "the Materials Project"}], "energy_above_that_mixture_meV_per_atom": 30}, "notes_on_the_results": {"notes": ["No lower state came from starting with parallel or opposed spins."]}, "run_times": {"relaxation_and_ground_state": ["The learned potential PET-MAD, first guess at the structure, which DFT may not use (11 atoms): 13 s on 4 vCPUs (Intel Xeon).", "r²SCAN single point, 5 runs (11 atoms): from 12 s to 24 s (both of those: 240 k-points, light settings) on 4 vCPUs (AMD EPYC), summing to 92 s.", "r²SCAN single point, 17 runs: from 9 s (11 atoms, 240 k-points, spin-polarised, light settings) to 43 s (22 atoms, 120 k-points, spin-polarised, light settings) on 16 vCPUs, summing to 5.1 min.", "r²SCAN relaxation (11 atoms, 288 k-points, 5 steps): 16 s on 16 vCPUs (AMD EPYC).", "r²SCAN single point with band energies (11 atoms, 300 k-points, bands at 390 k-points): 24 s on 16 vCPUs (AMD EPYC).", "r²SCAN single point with density of states (11 atoms, 144 k-points, 1,152-point k-mesh for the density of states): 16 s on 16 vCPUs (AMD EPYC).", "r²SCAN+SOC single point with density of states (11 atoms, 144 k-points, 1,152-point k-mesh for the density of states): 49 s on 16 vCPUs (AMD EPYC).", "Together these used 2.0 vCPU-hours."]}}